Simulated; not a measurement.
{"formula": "AgCu3Co4O12", "space_group": "Im-3", "property": "electric field gradients and quadrupole couplings", "method": {"name": "r²SCAN+U (U = 3 eV on Cu and 2.3 eV on Co)", "program": "dft", "known_error": "In our tests on 74 crystals, none a known magnet or with a U, 83 quadrupole couplings lay typically 10% from the measured ones, but small ones can be far off, and in four salts with nearly degenerate d orbitals Fe's Mössbauer splittings were mostly 1.6 to 3 times too large."}, "notes": ["The gradients are for atoms at rest. Vzz is the tensor's principal value of largest size. A coupling is the size of eQVzz/h, for the isotope's tabulated quadrupole moment Q (Stone, IAEA, INDC(NDS)-0833, 2021).", "The remaining notes are on the crystal's structure and ground state.", "r²SCAN+U can choose the wrong magnetic order, or give one to a crystal that really has none."], "caution": "Some of these results are doubtful; see the notes after them.", "values": {"sites": {"Ag": {"Vzz_1e21_V_per_m2": 0.4, "asymmetry": 0.28}, "Cu": {"Vzz_1e21_V_per_m2": -13.1, "asymmetry": 0.14, "Vzz_axis": "along ⟨100⟩", "isotope": "63Cu", "quadrupole_coupling_size_MHz": 69.7, "highest_NQR_line_MHz": 35.0}, "Co": {"Vzz_1e21_V_per_m2": -1.3, "asymmetry": 0.47, "isotope": "59Co", "quadrupole_coupling_size_MHz": 13.2, "highest_NQR_line_MHz": 2.76}, "O": {"Vzz_1e21_V_per_m2": -10.9, "asymmetry": 0.12, "isotope": "17O", "quadrupole_coupling_size_MHz": 6.77, "highest_NQR_line_MHz": 2.02}}}, "structure": {"cell": {"a": 7.095}, "sites": [["Ag", "2a", 0, 0, 0], ["Cu", "6b", 0, 0.5, 0.5], ["Co", "8c", 0.25, 0.25, 0.25], ["O", "24g", 0, 0.1774, 0.3114]], "relaxed_in": "r²SCAN+U (U = 3 eV on Cu and 2.3 eV on Co)", "starting_structure": "a calculated one from the Alexandria database"}, "ground_state": {"method": "r²SCAN+U", "program": "dft", "energy_above_hull_meV_per_atom": 134, "magnetic_order": "ferromagnetic"}, "notes_on_the_results": {"notes": ["Among the atoms of Cu, Vzz lies along 3 different directions.", "By Löwdin's projections, Cu's d orbitals hold 9.19 electrons, and dxy + dx²−y² − (dxz + dyz)/2 − dz² is −0.70, with z along the axis of Vzz. These counts move charge from anions to cations, so they compare only between sites with like neighbours, and to about 0.03 electron. A positive imbalance makes Vzz more positive, but uneven p orbitals, which aren't counted, often outweigh it.", "At Ag, Co and O, a coarser mesh of k-points may change the gradient by up to a quarter, or by 0.04 × 10²¹ V/m² where it is small.", "The gradients are those of the magnetic state, whose order, uneven filling of the orbitals or slight distortion can give a site a gradient or an asymmetry that the structure's symmetry forbids. Where it makes a site's atoms differ, the largest is given. Vzz runs from −13.1 to −12.4 at Cu and from −10.9 to −10.2 at O. An NQR line leaves out the hyperfine field of that order, which would split it.", "The remaining notes are on the crystal's structure and ground state.", "In its magnetic order, a distortion strains the crystal by up to 0.2% and shifts atoms by up to 0.01 Å, which is averaged out in the structure that is given.", "The crystal comes out as a metal with its U, which suits insulators: a U favours moments, and an order of charges or orbitals that would open a gap can be missed."]}, "run_times": {"this_property": ["r²SCAN+U single point with electric field gradients, 2 runs (20 atoms, spin-polarised): 2.1 min (500 k-points) and 5.7 min (1,215 k-points) on 16 vCPUs (Intel Xeon).", "r²SCAN+U single point (20 atoms, 500 k-points, spin-polarised): 3.0 min on 16 vCPUs (Intel Xeon).", "Together these used 2.9 vCPU-hours."]}}